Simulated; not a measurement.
{"formula": "AgHgF4", "space_group": "I4/mcm", "property": "effective masses", "method": {"name": "r²SCAN without spin–orbit coupling or phonons, as the bare bands' conductivity masses, averaged over each edge's carriers at 300 K", "program": "The DFT code and BoltzTraP2 26.3.1"}, "notes": ["A carrier's mass is the harmonic mean over directions.", "The distance to the next band is the least at one k-point, among the states within 0.1 eV of the edge.", "Spin–orbit coupling on its heavy atoms can change the masses markedly.", "Spin–orbit coupling splits a degenerate valence top, and can make the holes' density-of-states mass lighter.", "The moments are held in their order, which a real crystal may have lost at 300 K. Another order, even of nearly the same energy, can halve or double a heavy mass.", "Values are capped at 50 mₑ. A heavier mass is only rough, and the interpolation's noise can make it far too light.", "The remaining notes are on the crystal's structure and ground state.", "r²SCAN can choose the wrong magnetic order, or give one to a crystal that really has none."], "caution": "Some of these results are doubtful; see the notes after them.", "values": {"electron_mass_mₑ": 14, "electron_masses_by_direction_mₑ": {"in the ab plane": 12, "along c": 21}, "electron_density_of_states_mass_mₑ": 20, "effective_density_of_conduction_states_at_300_K_per_cm3": 2.3e+21, "distance_to_the_next_conduction_band_of_its_spin_eV": 0.0, "hole_mass_mₑ": 23, "hole_masses_by_direction_mₑ": {"in the ab plane": 17, "along c": "over 50"}, "hole_density_of_states_mass_mₑ": 22, "effective_density_of_valence_states_at_300_K_per_cm3": 2.6e+21, "distance_to_the_next_valence_band_of_its_spin_eV": 0.0}, "structure": {"cell": {"a": 5.54, "c": 10.976}, "sites": [["Ag", "4d", 0, 0.5, 0], ["Hg", "4a", 0, 0, 0.25], ["F", "16l", 0.196, 0.696, 0.1307]], "relaxed_in": "r²SCAN", "starting_structure": "a calculated one, made by putting other elements into a structure from the Materials Project or the Crystallography Open Database and relaxing it with the learned potential PET-OMat"}, "ground_state": {"method": "r²SCAN", "program": "dft", "energy_above_hull_meV_per_atom": 0, "magnetic_order": "antiferromagnetic"}, "notes_on_the_results": {"notes": ["Holes: 17.0 mₑ in the ab plane and 96 along c, with a harmonic mean of 23.4. Their density-of-states mass, with all bands and valleys, is 22.2 mₑ. Two bands of one spin meet at the edge, to within 5 meV.", "The gap of these bands, 1.24 eV, is well under HSE06's, 2.95, so their edges may be other states than the real ones, or have other shapes.", "The magnetic cell is twice as large as the crystal's primitive cell. That folds the bands, so the next band can be the same one, brought from another wavevector.", "A check of the slopes at some points suggests that the interpolation makes the electrons about 9% too light.", "The remaining notes are on the crystal's structure and ground state.", "Without a U, the gap in r²SCAN of a compound with moments on an open d shell can be several times too narrow."], "on_the_method": {"known_error": "We have no test on magnets or on bands as narrow as its electrons' and holes', whose masses depend strongly on the functional, and whose real carriers often hop as small polarons."}}, "run_times": {"this_property": ["r²SCAN single point with band energies, 7 runs (24 atoms, 128 k-points, spin-polarised): from 10 s (bands at 1 k-point) to 89 s (bands at 160 k-points) on 16 vCPUs, summing to 5.6 min.", "BoltzTraP2, band interpolation and Boltzmann transport (24 atoms, 12 bands, 145 irreducible k-points): 4 s on 4 vCPUs (AMD EPYC).", "Together these used 89 vCPU-minutes."]}}